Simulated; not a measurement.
{"formula": "Li3CrV4O8", "space_group": "C2/m", "property": "band gap", "method": {"name": "HSE06, without phonons or spin–orbit coupling", "program": "dft", "known_error": "In our tests on 44 magnetic insulators of 3d metals, HSE06 missed the measured gap, mostly an edge of absorption, by 0.7 eV on average, and was usually too wide."}, "notes": ["Those differ slightly, which adds to the error of any difference between the runs, and can by itself fail a check.", "The least direct gap is taken within one spin.", "HSE06 can hold up moments and open a false gap in a compound that is really a metal, as many with one d electron or a mixed valence are.", "Coordinates of k are in the reciprocal axes of the conventional cell.", "The remaining notes are on the crystal's structure and ground state.", "r²SCAN+U can choose the wrong magnetic order, or give one to a crystal that really has none."], "caution": "The crystal's structure or ground state is in some doubt; see the notes after the results.", "values": {"band_gap_eV": 0.82, "gap_type": "indirect", "valence_top_at": "zone-boundary point k = (1, 0, 0)", "conduction_bottom_at": "zone-boundary point k = (0, 0, 0.5)", "least_direct_gap_eV": 0.96, "least_direct_gap_at": "zone-boundary point k = (0, 0, 0.5)", "sizes_of_the_largest_moments_within_atomic_spheres_μB": {"Cr": 2.44, "V": 2.03}}, "structure": {"cell": {"a": 10.193, "b": 5.965, "c": 5.911, "beta": 125.5}, "sites": [["Li", "2a", 0, 0, 0], ["Li", "4f", 0.25, 0.25, 0.5], ["Cr", "2d", 0, 0.5, 0.5], ["V", "2b", 0, 0.5, 0], ["V", "2c", 0, 0, 0.5], ["V", "4e", 0.25, 0.25, 0], ["O", "4i", 0.25, 0, 0.7617], ["O", "4i", 0.259, 0, 0.2527], ["O", "8j", 0.0043, 0.2594, 0.7439]], "relaxed_in": "r²SCAN+U (U = 1 eV on Cr and 1 eV on V)", "starting_structure": "a calculated one from the Materials Project"}, "ground_state": {"method": "r²SCAN+U", "program": "dft", "energy_above_hull_meV_per_atom": 10, "band_gap_eV": 0.13, "magnetic_order": "ferrimagnetic"}, "notes_on_the_results": {"notes": ["Both edges belong to the majority spin.", "The remaining notes are on the crystal's structure and ground state.", "In its magnetic order, a distortion strains the crystal by up to 0.9% and shifts atoms by up to 0.01 Å, which is averaged out in the structure that is given."]}, "run_times": {"this_property": ["HSE06 single point with band energies, 2 runs (16 atoms, 48 k-points, spin-polarised): 40 s (bands at 6 k-points) and 2.0 min (bands at 7 k-points) on 16 vCPUs.", "PBEsol+U single point, 2 runs (16 atoms, 3×3×3 k-mesh, spin-polarised): 8 s each on 4 vCPUs (AMD EPYC).", "PBEsol+U search for the lowest filling of the orbitals (16 atoms, 3×3×3 k-mesh, spin-polarised, light settings): 51 s on 4 vCPUs (Intel Xeon 6975P-C).", "HSE06 single point with band energies (16 atoms, 48 k-points, bands at 6 k-points, spin-polarised): 3.1 min on 16 vCPUs (AMD EPYC).", "Together these used 97 vCPU-minutes."]}}